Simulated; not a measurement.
{"material": "P4₂/mnm RuO₂(110) on Pnnm CrB₄(100)", "family": "joints between two conductors", "design": {"substrate": "CrB4", "film": "RuO2", "fit": 1}, "method": "One abrupt interface between two stoichiometric slabs in vacuum, at 0 K, with the film strained to the substrate. Indices are on the axes of each space group's standard setting. Each crystal was relaxed beforehand in r²SCAN+rVV10 in VASP. The learned potential PET-MAD ranked its faces and endings, and with D3 chose the arrangement, and but for magnetic metals and some other magnets set the film's thinning and inner displacements and each slab's far face, which DFT holds as they are. r²SCAN+rVV10 in our DFT code (PAW, 480 eV, dipole correction) relaxed up to 6 Å on each side of the interface, and the same atoms of each slab alone, for up to three pairs of endings. The values are those of the pair with the highest work of separation less the cost of its two cuts, which is the potential's less what the bare slabs gain in DFT.", "check_against_measurements": {"summary": "The works were compared with published values for 30 pairs. The 6 pairs of solid elements, whose values rest on estimated surface energies, were 0.27 J/m² off (root mean square), but the 24 of a metal on a carbide, nitride or boride, mostly measured as liquid drops and then raised by 28% (the median by which the solid metals' calculated surface energies exceed their liquids' measured surface tensions), were 1.3 J/m² too high on average, and their differences hardly beat predicting none (1.15 against 1.26 J/m²). The work functions of 41 faces, nearly all of elements, were 0.31 eV off, and 0.11 eV too low on average. Works between other compounds, and the distance, are unchecked. About a fifth of the library was added after this comparison: most of its magnets, ordered alloys and semimetals, every crystal of over 24 atoms, and those with Pr, Nd or a noble gas.", "properties": {"work of separation": {"bar": "missed, with an error in a change of 1.18 J/m², against a bar of 0.45 and 1.44 for predicting no change", "least_change_taken_as_resolved": "1.45 J/m²"}, "contact potential": {"bar": "missed, with an error in a change of 0.41 eV, against a bar of 0.30 and 0.82 for predicting no change", "least_change_taken_as_resolved": "0.45 eV"}}}, "warnings": ["Nothing tests how far the two crystals would react in time, or whether this interface could be grown. Other faces, endings or oxygen contents can give very different values."], "substrate": {"formula": "CrB4", "space_group": "Pnnm", "lattice_lengths_A": [4.706, 5.452, 2.845], "face": "(100)", "cells_in_the_ending": 1, "outer_planes_before_relaxing": "Cr, B₂ at 0.9 Å, B₂ at 1.4 Å, Cr at 2.4 Å", "on_the_relaxed_bare_face": "each element's outermost atom lies at a depth of 0.0 Å for Cr and 0.8 Å for B", "bare_work_function_eV": 3.77}, "film": {"formula": "RuO2", "space_group": "P4_2/mnm", "lattice_lengths_A": [4.469, 4.469, 3.11], "face": "(110)", "cells_in_the_ending": 1, "outer_planes_before_relaxing": "O, Ru₂O₂ at 1.2 Å, O at 2.5 Å", "on_the_relaxed_bare_face": "each element's outermost atom lies at a depth of 0.0 Å for O and 1.1 Å for Ru", "note": "The lattice lengths are the unstrained crystal's, and the bare levels the strained film's.", "bare_work_function_eV": 5.49}, "fit": "4 cells of RuO₂(110) on 5 of CrB₄(100), with [001] along [01-1], in 77.6 Å² and 221 atoms; the film is strained by +1.1% and −2.4% in the plane and +0.7% along its normal", "values": {"work_of_separation_J_per_m2": 3.8, "shortest_distance_across_A": 1.42, "contact_potential_eV": 1.72}, "standard_errors": {}, "definitions": {"work_of_separation_J_per_m2": "The energy to part the interface into two relaxed slabs, with the film still strained.", "shortest_distance_across_A": "The shortest distance between an atom of the substrate and one of the film.", "contact_potential_eV": "The film's work function less the substrate's, on the bare faces that join."}, "search": ["the learned potential PET-MAD, with D3's dispersion, relaxed 30 placings of 3 pairs of endings, and has a work of separation of 3.90 J/m² for this one", "CrB₄ ends, before relaxing and in one cell of its face, in Cr, B₂ at 0.9 Å, B₂ at 1.4 Å, Cr at 2.4 Å", "RuO₂ ends, before relaxing and in one cell of its face, in O, Ru₂O₂ at 1.2 Å, O at 2.5 Å"], "other_endings": ["in the same DFT with CrB₄ ending in B, B at 0.5 Å, Cr at 1.3 Å, B₂ at 2.2 Å (the cut goes through a plane of B₃, and leaves it partly filled, with B), which ranks 1.14 J/m² behind: contact potential +0.69 eV and work of separation 2.54 J/m², with a bare work function of 4.80 eV for CrB₄ and O–B nearest across (its joined cell's furthest atom, of B, moved 1.47 Å; less sure, for a rearranged joined cell and the start of a reaction or of mixing)", "in the same DFT with CrB₄ ending in B₂, B₂ at 0.7 Å, Cr at 1.6 Å, B₂ at 2.5 Å, which ranks 1.15 J/m² behind: contact potential +1.06 eV and work of separation 2.64 J/m², with a bare work function of 4.43 eV for CrB₄ and O–B nearest across (its joined cell's furthest atom, of B, moved 0.81 Å)"], "bonding": "shortest distance across 1.42 Å (O–B, the film's atom first); contacts within 1.17 times their covalent radii and 0.7 Å of both atoms' shortest: O–B 2.6 per nm² at 1.42–1.43 Å, O–Cr 12.9 per nm² at 1.79–2.32 Å, Ru–Cr 3.9 per nm² at 2.39–2.55 Å", "structure": {"cell_A": [[2.845, 5.452, 0.0], [-11.381, 5.452, 0.0], [0.0, 0.0, 38.4]], "symbols": "B B B B Cr B B B B Cr B B B B Cr B B B B Cr B B B B Cr B B B B Cr B B B B Cr B B B B Cr B B B B Cr B B B B Cr B B B B Cr B B B B Cr B B B B Cr B B B B Cr B B B B Cr B B B B Cr B B B B Cr B B B B Cr B B B B Cr B B B B Cr B B B B Cr B B B B Cr B B B B Cr B B B B Cr B B B B Cr O Ru Ru O O O O Ru Ru O O O O Ru Ru O O O O Ru Ru O O O O Ru Ru O O O O Ru Ru O O O O Ru Ru O O O O Ru Ru O O O O Ru Ru O O O O Ru Ru O O O O Ru Ru O O O O Ru Ru O O O O Ru Ru O O O O Ru Ru O O O O Ru Ru O O O O Ru Ru O O O", "substrate_atoms": 125, "positions_from_the_learned_potential_A": [[-7.11, 6.28, 7.49], [-7.12, 9.78, 7.75], [-8.54, 7.2, 7.57], [-8.54, 8.85, 7.98], [-8.54, 5.44, 8.72], [-8.54, 7.48, 9.5], [-8.53, 9.16, 9.84], [-7.11, 6.45, 10.05], [-7.11, 10.18, 10.36], [-7.11, 8.18, 11.11], [-7.11, 6.17, 11.88], [-7.11, 9.92, 12.17], [-8.54, 7.2, 12.4], [-8.54, 8.89, 12.7], [-8.54, 5.45, 13.47], [-8.55, 7.45, 14.27], [-8.54, 9.17, 14.55], [-7.12, 6.44, 14.76], [-7.1, 10.16, 15.06], [-7.11, 8.18, 15.86], [-7.13, 6.21, 16.63], [-7.08, 9.9, 17.02], [-8.56, 7.23, 17.3], [-8.56, 8.99, 17.33], [-8.55, 5.44, 18.31], [-4.27, 6.28, 7.49], [-7.12, 4.33, 7.75], [-5.69, 7.2, 7.57], [-5.69, 8.85, 7.98], [-5.69, 5.44, 8.72], [-5.69, 7.48, 9.5], [-5.69, 9.16, 9.84], [-4.27, 6.45, 10.05], [-7.11, 4.73, 10.36], [-4.27, 8.18, 11.11], [-4.27, 6.17, 11.88], [-7.11, 4.47, 12.17], [-5.69, 7.2, 12.4], [-5.69, 8.89, 12.7], [-5.69, 5.45, 13.47], [-5.69, 7.46, 14.24], [-5.7, 9.17, 14.54], [-4.25, 6.43, 14.77], [-7.12, 4.75, 15.03], [-4.26, 8.21, 15.79], [-4.17, 6.26, 16.63], [-7.09, 4.53, 16.88], [-5.66, 7.1, 16.93], [-5.55, 8.88, 17.48], [-5.51, 5.46, 18.08], [-1.42, 6.28, 7.49], [-4.27, 4.33, 7.75], [-2.85, 7.2, 7.57], [-5.69, 3.4, 7.98], [-2.85, 5.44, 8.72], [-2.84, 7.48, 9.5], [-5.69, 3.71, 9.84], [-1.42, 6.45, 10.05], [-4.27, 4.73, 10.36], [-4.27, 2.73, 11.11], [-1.42, 6.17, 11.88], [-4.27, 4.47, 12.17], [-2.85, 7.2, 12.4], [-5.69, 3.44, 12.7], [-2.85, 5.45, 13.47], [-2.85, 7.46, 14.21], [-5.7, 3.72, 14.5], [-1.43, 6.43, 14.74], [-4.25, 4.72, 14.96], [-4.26, 2.75, 15.75], [-1.48, 6.25, 16.57], [-4.18, 4.5, 16.82], [-2.8, 7.31, 17.18], [-5.63, 3.59, 17.15], [-2.82, 5.5, 18.2], [-9.96, 6.28, 7.49], [1.42, 4.33, 7.75], [-0.0, 1.75, 7.57], [-0.0, 3.4, 7.98], [-8.54, 10.89, 8.72], [0.0, 2.03, 9.5], [0.0, 3.71, 9.84], [-9.96, 6.45, 10.05], [1.42, 4.73, 10.36], [1.42, 2.73, 11.11], [-9.96, 6.17, 11.88], [1.42, 4.47, 12.17], [0.0, 1.74, 12.4], [-0.0, 3.44, 12.7], [0.0, 0.0, 13.47], [0.01, 1.99, 14.24], [0.01, 3.7, 14.53], [-9.95, 6.41, 14.81], [1.4, 4.73, 15.08], [1.4, 2.72, 15.85], [-9.93, 6.2, 16.72], [1.36, 4.46, 16.99], [-0.03, 1.62, 16.96], [-0.12, 3.44, 17.49], [-11.34, 5.49, 18.19], [-1.42, 0.83, 7.49], [-1.43, 4.33, 7.75], [-2.85, 1.75, 7.57], [-2.85, 3.4, 7.98], [-0.0, 5.44, 8.72], [-2.84, 2.03, 9.5], [-2.84, 3.71, 9.84], [-1.42, 1.0, 10.05], [-1.42, 4.73, 10.36], [-1.42, 2.73, 11.11], [-1.42, 0.72, 11.88], [-1.42, 4.47, 12.17], [-2.85, 1.74, 12.4], [-2.85, 3.44, 12.7], [-0.0, 5.45, 13.47], [-2.83, 2.0, 14.21], [-2.83, 3.7, 14.49], [-1.43, 0.97, 14.75], [-1.43, 4.72, 15.0], [-1.42, 2.72, 15.8], [1.36, 6.16, 16.6], [-1.49, 4.5, 16.81], [-2.87, 1.77, 17.08], [-2.85, 3.5, 17.25], [-0.3, 5.55, 18.12], [-7.72, 9.92, 30.91], [-4.87, 8.55, 29.62], [-9.85, 5.83, 29.8], [-8.08, 5.01, 29.78], [-5.93, 3.92, 29.77], [-7.71, 9.92, 28.5], [-4.87, 8.56, 27.75], [-7.71, 9.92, 26.56], [-7.0, 4.47, 26.53], [-5.25, 3.66, 26.54], [-8.75, 5.28, 26.54], [-4.87, 8.56, 25.3], [-7.71, 9.92, 24.6], [-4.86, 8.53, 23.37], [-9.85, 5.83, 23.37], [-8.09, 5.0, 23.33], [-5.9, 3.89, 23.36], [-7.76, 9.99, 22.15], [-4.74, 8.42, 21.42], [-7.67, 9.89, 20.22], [-6.98, 4.39, 20.24], [-5.25, 3.56, 20.11], [-8.74, 5.26, 20.24], [-5.21, 8.64, 18.85], [-2.03, 7.19, 30.91], [0.82, 5.83, 29.62], [-4.16, 3.1, 29.8], [-2.39, 2.28, 29.78], [-0.24, 1.19, 29.77], [-2.02, 7.19, 28.5], [0.82, 5.83, 27.75], [-2.02, 7.19, 26.56], [-1.31, 1.74, 26.53], [0.45, 0.93, 26.54], [-3.06, 2.55, 26.54], [0.82, 5.83, 25.3], [-2.02, 7.19, 24.6], [0.84, 5.86, 23.39], [-4.15, 3.09, 23.33], [-2.4, 2.31, 23.37], [-0.21, 1.22, 23.4], [-2.03, 7.13, 22.01], [0.87, 5.9, 21.47], [-2.01, 7.14, 20.01], [-1.26, 1.82, 20.26], [0.5, 0.97, 19.94], [-3.05, 2.47, 20.19], [1.22, 5.73, 19.12], [-9.14, 7.19, 30.91], [-6.29, 5.83, 29.62], [-8.43, 8.56, 29.8], [-6.66, 7.73, 29.78], [-4.51, 6.65, 29.77], [-9.14, 7.19, 28.5], [-6.29, 5.83, 27.75], [-9.13, 7.19, 26.56], [-5.58, 7.19, 26.53], [-3.82, 6.38, 26.54], [-7.33, 8.01, 26.54], [-6.29, 5.83, 25.3], [-9.13, 7.19, 24.6], [-6.28, 5.8, 23.37], [-8.43, 8.56, 23.36], [-6.68, 7.73, 23.33], [-4.48, 6.62, 23.38], [-9.18, 7.18, 22.12], [-6.18, 5.73, 21.43], [-9.07, 7.24, 20.19], [-5.64, 7.17, 20.19], [-3.85, 6.29, 19.79], [-7.31, 8.03, 20.36], [-6.83, 6.01, 19.13], [-3.45, 4.47, 30.91], [-0.6, 3.1, 29.62], [-2.74, 5.83, 29.8], [-0.97, 5.01, 29.78], [1.18, 3.92, 29.77], [-3.45, 4.47, 28.5], [-0.6, 3.11, 27.75], [-3.44, 4.47, 26.56], [0.11, 4.47, 26.53], [1.87, 3.66, 26.54], [-1.64, 5.28, 26.54], [-0.6, 3.11, 25.3], [-3.44, 4.47, 24.6], [-0.59, 3.13, 23.39], [-2.72, 5.83, 23.33], [-0.96, 5.04, 23.36], [1.21, 3.93, 23.38], [-3.42, 4.5, 22.08], [-0.61, 3.17, 21.47], [-3.48, 4.3, 20.15], [0.25, 4.45, 20.29], [-9.45, 9.09, 20.3], [-1.6, 5.17, 19.81], [-0.33, 3.12, 18.86]], "relaxed_positions_A": [[-7.11, 6.28, 7.49], [-7.12, 9.78, 7.75], [-8.54, 7.2, 7.57], [-8.54, 8.85, 7.98], [-8.54, 5.44, 8.72], [-8.54, 7.48, 9.5], [-8.53, 9.16, 9.84], [-7.11, 6.45, 10.05], [-7.11, 10.18, 10.36], [-7.11, 8.18, 11.11], [-7.11, 6.17, 11.88], [-7.11, 9.92, 12.17], [-8.54, 7.2, 12.4], [-8.54, 8.89, 12.7], [-8.54, 5.45, 13.47], [-8.55, 7.45, 14.28], [-8.55, 9.16, 14.57], [-7.12, 6.45, 14.78], [-7.1, 10.16, 15.1], [-7.1, 8.17, 15.88], [-7.14, 6.2, 16.65], [-7.1, 9.9, 17.04], [-8.57, 7.24, 17.34], [-8.58, 8.97, 17.4], [-8.58, 5.44, 18.29], [-4.27, 6.28, 7.49], [-7.12, 4.33, 7.75], [-5.69, 7.2, 7.57], [-5.69, 8.85, 7.98], [-5.69, 5.44, 8.72], [-5.69, 7.48, 9.5], [-5.69, 9.16, 9.84], [-4.27, 6.45, 10.05], [-7.11, 4.73, 10.36], [-4.27, 8.18, 11.11], [-4.27, 6.17, 11.88], [-7.11, 4.47, 12.17], [-5.69, 7.2, 12.4], [-5.69, 8.89, 12.7], [-5.69, 5.45, 13.47], [-5.69, 7.46, 14.25], [-5.7, 9.16, 14.55], [-4.24, 6.44, 14.76], [-7.12, 4.74, 15.05], [-4.24, 8.2, 15.8], [-4.16, 6.22, 16.57], [-7.09, 4.53, 16.91], [-5.64, 7.07, 16.91], [-5.56, 8.89, 17.51], [-5.41, 5.46, 18.1], [-1.42, 6.28, 7.49], [-4.27, 4.33, 7.75], [-2.85, 7.2, 7.57], [-5.69, 3.4, 7.98], [-2.85, 5.44, 8.72], [-2.84, 7.48, 9.5], [-5.69, 3.71, 9.84], [-1.42, 6.45, 10.05], [-4.27, 4.73, 10.36], [-4.27, 2.73, 11.11], [-1.42, 6.17, 11.88], [-4.27, 4.47, 12.17], [-2.85, 7.2, 12.4], [-5.69, 3.44, 12.7], [-2.85, 5.45, 13.47], [-2.85, 7.47, 14.22], [-5.69, 3.72, 14.52], [-1.43, 6.44, 14.73], [-4.24, 4.74, 14.99], [-4.26, 2.74, 15.75], [-1.48, 6.21, 16.52], [-4.19, 4.49, 16.82], [-2.79, 7.3, 17.22], [-5.64, 3.58, 17.21], [-2.85, 5.48, 18.16], [-9.96, 6.28, 7.49], [1.42, 4.33, 7.75], [-0.0, 1.75, 7.57], [-0.0, 3.4, 7.98], [-8.54, 10.89, 8.72], [0.0, 2.03, 9.5], [0.0, 3.71, 9.84], [-9.96, 6.45, 10.05], [1.42, 4.73, 10.36], [1.42, 2.73, 11.11], [-9.96, 6.17, 11.88], [1.42, 4.47, 12.17], [0.0, 1.74, 12.4], [0.0, 3.44, 12.7], [0.0, 0.0, 13.47], [0.01, 1.99, 14.26], [0.01, 3.7, 14.55], [-9.95, 6.42, 14.82], [1.39, 4.73, 15.1], [1.4, 2.72, 15.85], [-9.93, 6.19, 16.73], [1.34, 4.45, 17.01], [-0.03, 1.6, 16.91], [-0.13, 3.45, 17.54], [-11.38, 5.48, 18.21], [-1.42, 0.83, 7.49], [-1.43, 4.33, 7.75], [-2.85, 1.75, 7.57], [-2.85, 3.4, 7.98], [-0.0, 5.44, 8.72], [-2.84, 2.03, 9.5], [-2.84, 3.71, 9.84], [-1.42, 1.0, 10.05], [-1.42, 4.73, 10.36], [-1.42, 2.73, 11.11], [-1.42, 0.72, 11.88], [-1.42, 4.47, 12.17], [-2.85, 1.74, 12.4], [-2.85, 3.44, 12.7], [0.0, 5.45, 13.47], [-2.84, 2.01, 14.22], [-2.83, 3.7, 14.5], [-1.43, 0.96, 14.76], [-1.43, 4.73, 15.02], [-1.43, 2.72, 15.81], [1.34, 6.13, 16.57], [-1.47, 4.48, 16.83], [-2.89, 1.74, 17.06], [-2.84, 3.48, 17.25], [-0.3, 5.55, 18.08], [-7.77, 9.9, 30.93], [-4.93, 8.53, 29.64], [-9.91, 5.81, 29.82], [-8.14, 4.99, 29.79], [-5.99, 3.9, 29.79], [-7.77, 9.9, 28.52], [-4.92, 8.54, 27.77], [-7.77, 9.9, 26.58], [-7.06, 4.45, 26.54], [-5.3, 3.64, 26.56], [-8.81, 5.26, 26.56], [-4.92, 8.54, 25.31], [-7.76, 9.9, 24.62], [-4.93, 8.51, 23.41], [-9.9, 5.82, 23.37], [-8.16, 4.98, 23.36], [-5.96, 3.86, 23.4], [-7.8, 9.95, 22.16], [-4.84, 8.4, 21.48], [-7.74, 9.84, 20.2], [-7.03, 4.34, 20.3], [-5.33, 3.54, 20.17], [-8.8, 5.24, 20.17], [-5.25, 8.59, 18.88], [-2.08, 7.17, 30.93], [0.76, 5.81, 29.64], [-4.22, 3.08, 29.82], [-2.45, 2.26, 29.79], [-0.3, 1.17, 29.79], [-2.08, 7.17, 28.52], [0.77, 5.81, 27.77], [-2.08, 7.17, 26.58], [-1.37, 1.72, 26.54], [0.39, 0.91, 26.56], [-3.12, 2.53, 26.56], [0.77, 5.81, 25.31], [-2.07, 7.17, 24.62], [0.78, 5.84, 23.41], [-4.22, 3.08, 23.33], [-2.46, 2.3, 23.39], [-0.26, 1.19, 23.41], [-2.08, 7.12, 22.04], [0.78, 5.88, 21.51], [-2.09, 7.13, 19.94], [-1.32, 1.79, 20.3], [0.44, 0.93, 20.01], [-3.1, 2.44, 20.17], [1.17, 5.71, 19.14], [-9.2, 7.17, 30.93], [-6.35, 5.81, 29.64], [-8.48, 8.54, 29.82], [-6.72, 7.71, 29.79], [-4.56, 6.63, 29.79], [-9.19, 7.17, 28.52], [-6.35, 5.81, 27.77], [-9.19, 7.17, 26.58], [-5.64, 7.18, 26.54], [-3.88, 6.36, 26.56], [-7.39, 7.99, 26.56], [-6.35, 5.81, 25.31], [-9.19, 7.17, 24.62], [-6.34, 5.78, 23.4], [-8.49, 8.54, 23.37], [-6.74, 7.71, 23.36], [-4.53, 6.59, 23.41], [-9.22, 7.16, 22.13], [-6.26, 5.71, 21.48], [-9.14, 7.22, 20.18], [-5.72, 7.13, 20.27], [-3.95, 6.25, 19.72], [-7.37, 7.98, 20.39], [-6.81, 5.92, 19.12], [-3.51, 4.45, 30.93], [-0.66, 3.08, 29.64], [-2.79, 5.81, 29.82], [-1.02, 4.99, 29.79], [1.13, 3.9, 29.79], [-3.5, 4.45, 28.52], [-0.66, 3.09, 27.77], [-3.5, 4.45, 26.58], [0.05, 4.45, 26.54], [1.81, 3.64, 26.56], [-1.7, 5.26, 26.56], [-0.66, 3.09, 25.31], [-3.5, 4.45, 24.62], [-0.65, 3.11, 23.41], [-2.78, 5.81, 23.32], [-1.04, 5.03, 23.39], [1.16, 3.91, 23.4], [-3.48, 4.47, 22.08], [-0.69, 3.16, 21.49], [-3.54, 4.27, 20.1], [0.19, 4.45, 20.33], [-9.52, 9.09, 20.38], [-1.65, 5.17, 19.75], [-0.33, 3.07, 18.89]], "largest_force_eV_per_A": 0.028}, "run_times": ["structure search with the learned potential PET-MAD and D3 (221 atoms): 663 s on 16 vCPUs (AMD EPYC).", "r²SCAN+rVV10 relaxation of a slab in our DFT code, 7 runs (96 to 221 atoms): 134 to 2,138 s each on 16 vCPUs (AMD EPYC, Intel Xeon).", "r²SCAN+rVV10 single point of a slab in our DFT code, 3 runs (221 atoms): 232 to 638 s each on 60 vCPUs (AMD EPYC).", "r²SCAN+rVV10 single point of a slab in our DFT code, 4 runs (96 to 125 atoms): 104 to 162 s each on 16 vCPUs (AMD EPYC)."]}